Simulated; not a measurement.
{"formula": "In7AlAs8", "space_group": "F-43m", "property": "point defect", "of": {"defect": "interstitial In"}, "method": {"name": "HSE06 supercell at one k-point, with the atoms held where r²SCAN+rVV10 left them after a search in PBEsol, and corrected for its size", "program": "VASP 6.6.1, with our DFT code for the band gap and the permittivities, and pydefect 0.10.1 for the correction", "known_error": "This sort of defect wasn't checked systematically, but donors' levels deeper than 0.1 eV were 0.3 eV from measured ones on average, and anion vacancies' 0.5 eV."}, "notes": ["Charges from +3 to +1 were calculated, in a supercell of 64 atoms whose images lie 12.1 Å apart. There, at one mean-value k-point, away from Γ, VASP relaxed six defect structures with PBEsol, and then, with r²SCAN+rVV10, the best at each charge that the defect held. A relaxation stops, often at its first step in the second functional, once it is predicted to gain under 4 meV more in the first or 8 meV in the second, and that gain is counted. One that runs out of steps may have up to 50 meV left. The size correction (after Kumagai and Oba) uses a static permittivity of 13.7, from our DFT code's perturbation theory with r²SCAN. That functional gives this crystal a direct gap of only 0.43 eV, so the permittivity is a rough one, from a coarse k-mesh that avoids the points of high symmetry."], "caution": "Some of these results are doubtful; see the notes after them.", "structure": {"cell": {"a": 12.055}, "sites": [["In", "4a", 0, 0, 0], ["In", "24g", 0.0007, 0.25, 0.25], ["Al", "4b", 0.5, 0.5, 0.5], ["As", "16e", 0.3804, 0.3804, 0.3804], ["As", "16e", 0.875, 0.875, 0.875]], "relaxed_in": "r²SCAN+rVV10", "starting_structure": "an ordered model of a disordered alloy, made by putting other elements into a structure from the Materials Project or the Crystallography Open Database and relaxing it with the learned potential PET-OMat"}, "values": {"host_band_gap_eV": 0.69, "stable_charges": null, "transition_levels": [{"charges": "+3/+1", "above_valence_band_eV": 0.38, "below_conduction_band_eV": 0.32}, {"charges": "+1/0", "above_valence_band_eV": null, "below_conduction_band_eV": null}]}, "ground_state": {"method": "r²SCAN+rVV10", "program": "our DFT code", "energy_above_hull_meV_per_atom": 8, "magnetic_order": "none"}, "notes_on_the_results": {"notes": ["VASP then ran HSE06 on three of the defect's structures and on the perfect cell, with the atoms held. Those are the states that were stable in r²SCAN or might become so, and the hybrid hasn't tested any other charge. The valence-band top is the perfect cell's highest level, moved by r²SCAN's step from its k-point to the true top, and the gap of 0.7 eV is HSE06's by our DFT code.", "The study in r²SCAN has these doubts. No charge more negative than +1 was calculated. The defect may rearrange again to take more carriers, so which of those are stable isn't known. The hybrid ran only on its structures, so a level beside a charge of 0 isn't settled here either.", "As the Fermi level rises through the gap, the defect's charge seems to go from +3 to +1, then 0. (+3/+1) lies 0.38 eV above the valence-band top and 0.32 eV below the conduction-band bottom. It takes more than one electron at once, but there the charge +2 lies 0.05 eV higher, so near that a negative U isn't shown. (+1/0) is shallow: no supercell had that charge, and a hydrogen-like model with a calculated band mass of 0.059 free-electron masses binds it by under 0.01 eV. No negative state was found to be stable in the gap.", "Counting from the valence-band top, the study from r²SCAN+rVV10's energies, in the same gap, has (+3/+1) at 0.28 eV; (+1/0) shallow, under 0.01 eV from the conduction-band bottom by a hydrogen-like model. Not all of that study's levels are settled.", "At a charge of +3, it has 4 As at 2.65 Å, 5 In at 3.17 to 3.21 Å and 1 Al at 3.17 Å. At a charge of +1, it has 4 As at 2.84 to 2.87 Å and 6 In at 3.08 to 3.15 Å.", "No run was made at a charge of 0, so a deeper state there isn't ruled out. No run was made at a negative charge, since the search stops where PBEsol shows no level of the defect's own for more electrons, so such a state isn't ruled out. Not every starting structure settled in the search for a distortion that traps an electron at a charge of +3, so a lower state at a charge of +2 may have been missed.", "Only its likeliest places were calculated, so a lower one may have been missed. With so narrow a gap in r²SCAN the bands are far from parabolic, so the band mass is rough, and so is a shallow level's depth. Only the nearest neighbours are listed, so longer bonds may be left out.", "The remaining notes are on the crystal's structure and ground state.", "In r²SCAN+rVV10, a gap as narrow as this crystal's is often half the real one, or less."]}, "run_times": {"this_property": ["Our DFT code, r²SCAN single point, 2 runs (16 atoms): 6 s (3×3×3 k-mesh) and 12 s (5×5×5 k-mesh) on 4 vCPUs (AMD EPYC).", "Our DFT code, r²SCAN single point with band energies (16 atoms, 4×4×4 k-mesh, bands at 32 k-points): 15 s on 16 vCPUs (AMD EPYC).", "Our DFT code, r²SCAN single point with band energies, 2 runs (16 atoms, 4×4×4 k-mesh): 10 s (bands at 2 k-points) and 15 s (bands at 4 k-points) on 4 vCPUs (AMD EPYC).", "Our DFT code, HSE06 single point (16 atoms, 4×4×4 k-mesh): 91 s on 16 vCPUs (AMD EPYC).", "Our DFT code, r²SCAN DFPT permittivity and Born charges with their ground state (16 atoms, 3×3×3 k-mesh): 1.9 min on 16 vCPUs (AMD EPYC).", "Our DFT code, r²SCAN DFPT Γ-point phonons with their ground state (16 atoms, 3×3×3 k-mesh): 11 min on 16 vCPUs (AMD EPYC).", "pydefect, finite-size charge corrections, 12 runs: 2 to 3 s each on 4 vCPUs (AMD EPYC), summing to 29 s.", "Its runs, timed or not, include those on the perfect crystal, and the semilocal search for the defect's structures."]}}